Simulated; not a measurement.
{"material": "amorphous SiO₂/largely crystalline HfO₂ with an oxide layer of 50% Hg and 50% Mo", "family": "dipole layers between amorphous silica and largely crystalline hafnia", "design": {"dopant": "Mo", "codopant": "Hg", "share": 50}, "added_cations_1e14_per_cm2": {"Hg": 3.63, "Mo": 3.63}, "method": "Learned potentials made this structure. NEP89 quenched the two films, and PET-MAD relaxed them, and then, with every mass set to 25 u, melted the middle of the stack at 5000 K, held it at 3200 K for 4.5 ps, cooled it to 1400 K in 9 ps and then to 100 K, and relaxed it. r²SCAN at 500 eV (PAW, Γ point, dipole correction) then relaxed it for up to 12 steps, towards 0.12 eV/Å. Atoms tagged 0 stayed where the potentials put them, and those tagged 2 moved as one body. The undoped stacks' and crystalline oxides' values were calculated beforehand in the DFT code, with the same PAW files. A threshold shift is the vacuum step of a blank, which is the same stack with a layer of HfO₂, less this stack's.", "check_against_measurements": "This method missed its check: for six elements, differences between mean shifts were 0.32 V off, where 0.25 was allowed and predicting no change gives 0.44. That supports a large change's direction, and not its size. The other quantities are unchecked. No measured shift was compared for Hg. No measured shift was compared for Mo.", "limits": "There is no silicon channel, gate metal or fixed charge, and the layer was put at the interface by hand. The potentials have no explicit long-range electrostatics. PET-MAD's energies favour large dipoles more than r²SCAN's do, so it probably exaggerates differences between layers. The slab's free faces can set its gap. The melt's height is fixed by an assumed volume for each oxide, which the added thickness mostly repeats.", "note": "This is one small glass. Its step scatters from glass to glass by 0.6 to 1.2 V, depending on the layer, so only the mean of many is a prediction. A state's shares are as the DFT code divides it among the atoms, and another division would give other shares.", "zero_of_the_shifts": "The blank only adds HfO₂ to HfO₂, which should shift nothing, yet its vacuum step lies 0.26 ± 0.05 V from that of the stack with no layer, for an unknown cause. So the zero of these shifts is unsure by about that much, and those from the blank were mostly more negative than the measured ones.", "threshold_shift_of_all_cells_V": {"mean": -0.669, "standard_error": 0.073, "cells": 98, "mean_from_the_stack_with_no_layer": -0.416}, "r2SCAN": {"vacuum_step_hafnia_less_silica_eV": -1.819, "slab_gap_eV": 1.359, "highest_filled_state_shares": {"O": 0.95, "Si": 0.0, "Hf": 0.04, "Mo": 0.0, "Hg": 0.0}, "lowest_empty_state_shares": {"O": 0.44, "Si": 0.01, "Hf": 0.02, "Mo": 0.03, "Hg": 0.5}, "threshold_shift_V": -0.042, "largest_force_left_eV_per_angstrom": 1.977, "dopants": {"Hg": {"effective_coordination_number": 2.24, "oxygen_bond_angstrom": 2.087, "share_of_its_oxygens_on_Si": 0.33, "share_of_its_oxygens_on_Hf": 0.56}, "Mo": {"effective_coordination_number": 3.98, "oxygen_bond_angstrom": 1.793, "share_of_its_oxygens_on_Si": 0.06, "share_of_its_oxygens_on_Hf": 0.67}}, "Si_O_Si_bridges": 46, "oxygens_on_one_Si": 4, "O_O_bonds": 0}, "structure_from_the_learned_potentials": {"cell_angstrom": [10.5, 10.5, 30.0], "elements": "O O O O Si O Si O O O O O Si O O Si Si Si O Si Si O O O Si O Si O O Si O O O Si O O O O O Si Si O O Si O O O O O Si Si O O O O O O Si Si O Si O O O Si Si O O Si O O Si O Hf Hf O O O O O O O O O O O O Hf O O Hf Hf O O O Hf Hf O O Hf O Hf Hf O Hf Hf Hf Hf O O Hf O Hf O O O O O O O O O O Hf O O O O Hf Hf Hf Hf O O O O Hf O Hf O O Hf O O O Mo O Hg O O O O Hg O Hg Mo Hg Mo O O O Mo O O O O O O", "tags": "010011110010000101000110111100010010000011101100100010111111000110101101212112222211122112221222111211121121112222121111211121222112122222212111111111111111111111111111", "positions_angstrom": [[7.958, 3.794, 7.66], [6.073, 8.581, 10.103], [5.118, 6.359, 5.36], [9.864, 5.05, 6.109], [2.896, 9.677, 9.585], [0.834, 2.796, 9.818], [3.243, 4.524, 10.988], [5.579, 1.052, 17.146], [9.252, 0.925, 7.811], [0.346, 1.408, 5.678], [4.81, 4.578, 11.472], [6.62, 9.999, 7.674], [1.799, 3.466, 8.622], [5.679, 4.941, 7.449], [5.818, 0.955, 5.501], [10.306, 7.892, 13.278], [1.825, 1.175, 6.356], [6.062, 8.763, 11.73], [1.164, 7.209, 6.567], [4.845, 2.131, 6.052], [5.746, 4.946, 5.816], [6.474, 3.783, 9.69], [6.489, 2.402, 11.768], [1.703, 10.051, 6.361], [0.947, 1.312, 10.506], [4.703, 8.631, 12.614], [8.015, 6.456, 11.819], [7.385, 4.955, 11.914], [5.318, 7.782, 7.69], [0.31, 5.913, 7.141], [3.46, 8.271, 6.015], [2.477, 3.574, 12.027], [8.858, 8.914, 8.84], [5.643, 9.071, 8.623], [2.778, 8.641, 10.82], [2.117, 8.838, 8.44], [7.311, 4.863, 5.351], [4.976, 3.59, 5.3], [1.847, 2.175, 7.644], [2.095, 8.552, 6.842], [9.517, 7.513, 9.426], [9.953, 9.42, 12.798], [7.734, 0.702, 9.968], [9.296, 1.217, 6.182], [9.35, 6.706, 12.675], [3.133, 3.923, 9.444], [4.357, 10.012, 8.941], [9.771, 6.56, 8.166], [8.38, 6.751, 10.271], [6.4, 3.652, 8.133], [5.002, 7.804, 6.09], [8.697, 2.614, 5.606], [0.408, 7.59, 10.264], [8.28, 0.032, 5.632], [10.311, 0.264, 10.0], [8.732, 1.239, 12.347], [2.571, 6.019, 10.919], [8.977, 0.044, 9.133], [7.371, 1.053, 11.536], [1.3, 7.528, 12.706], [6.719, 10.214, 6.037], [3.318, 1.574, 5.778], [5.481, 2.404, 7.562], [0.799, 1.214, 12.125], [10.053, 0.547, 12.991], [8.514, 4.124, 6.163], [2.342, 0.621, 10.028], [6.064, 8.851, 5.412], [6.29, 3.937, 11.27], [6.959, 7.566, 12.31], [1.253, 4.799, 7.873], [1.771, 7.409, 11.164], [6.287, 2.427, 22.877], [8.624, 9.451, 20.574], [7.752, 2.425, 24.269], [6.153, 3.761, 17.11], [9.707, 9.988, 18.891], [1.034, 5.928, 22.88], [1.034, 9.432, 22.876], [1.037, 2.431, 22.886], [9.01, 9.441, 22.679], [3.798, 7.681, 24.635], [5.593, 9.352, 15.464], [10.469, 0.417, 21.13], [7.452, 4.166, 20.841], [6.604, 4.173, 24.699], [3.761, 9.442, 22.68], [3.56, 5.751, 20.651], [4.612, 8.814, 18.231], [3.796, 4.179, 24.646], [5.174, 7.676, 23.17], [7.757, 5.924, 24.268], [7.826, 7.663, 20.779], [1.359, 7.68, 24.688], [9.012, 2.428, 22.687], [5.168, 0.678, 23.169], [5.844, 4.139, 19.135], [5.577, 6.457, 16.333], [4.488, 5.769, 18.907], [10.418, 0.681, 23.171], [7.216, 5.641, 18.766], [8.566, 5.904, 20.474], [1.094, 9.635, 19.983], [6.61, 7.676, 24.695], [3.474, 2.257, 20.592], [3.04, 7.434, 18.119], [7.757, 9.429, 24.265], [6.381, 9.656, 17.415], [9.815, 2.431, 19.268], [7.243, 2.509, 19.156], [2.506, 5.928, 24.265], [6.284, 9.427, 22.88], [2.505, 2.429, 24.274], [9.044, 4.18, 24.643], [4.209, 2.803, 18.828], [1.353, 0.678, 24.698], [8.172, 5.579, 15.825], [4.969, 7.469, 21.099], [1.56, 8.873, 18.07], [6.725, 9.669, 19.455], [9.044, 0.677, 24.644], [1.988, 6.216, 19.45], [4.786, 0.697, 21.032], [0.782, 4.537, 19.436], [6.601, 0.678, 24.694], [6.58, 10.255, 12.083], [3.795, 0.681, 24.642], [1.356, 4.182, 24.7], [10.422, 7.68, 23.167], [4.796, 9.266, 20.274], [2.655, 2.052, 17.514], [10.42, 4.177, 23.174], [2.819, 9.195, 14.86], [9.011, 5.93, 22.683], [9.049, 7.682, 24.636], [3.764, 5.925, 22.683], [2.506, 9.432, 24.264], [3.762, 2.433, 22.688], [5.169, 4.174, 23.174], [9.981, 4.15, 21.057], [6.285, 5.924, 22.883], [9.69, 1.105, 17.633], [1.51, 3.582, 17.887], [2.305, 1.02, 19.557], [7.953, 0.366, 16.886], [4.341, 9.607, 14.202], [8.727, 2.702, 16.754], [3.022, 2.982, 13.855], [9.844, 5.812, 19.003], [10.132, 7.723, 14.852], [4.86, 4.13, 21.009], [1.015, 0.984, 17.012], [1.193, 5.196, 15.637], [4.262, 0.752, 13.747], [0.042, 3.018, 14.918], [8.475, 2.563, 20.513], [0.524, 8.6, 16.376], [6.908, 2.206, 16.499], [2.309, 4.018, 20.746], [10.405, 8.187, 20.887], [10.173, 0.979, 14.527], [7.158, 6.332, 16.96], [7.669, 8.061, 17.162], [6.721, 2.222, 14.83], [7.935, 0.959, 21.002], [3.256, 2.557, 15.771], [2.86, 8.647, 20.135], [2.381, 6.646, 16.508]]}, "structure_after_r2SCAN": {"cell_angstrom": [10.5, 10.5, 30.0], "elements": "O O O O Si O Si O O O O O Si O O Si Si Si O Si Si O O O Si O Si O O Si O O O Si O O O O O Si Si O O Si O O O O O Si Si O O O O O O Si Si O Si O O O Si Si O O Si O O Si O Hf Hf O O O O O O O O O O O O Hf O O Hf Hf O O O Hf Hf O O Hf O Hf Hf O Hf Hf Hf Hf O O Hf O Hf O O O O O O O O O O Hf O O O O Hf Hf Hf Hf O O O O Hf O Hf O O Hf O O O Mo O Hg O O O O Hg O Hg Mo Hg Mo O O O Mo O O O O O O", "tags": "010011110010000101000110111100010010000011101100100010111111000110101101212112222211122112221222111211121121112222121111211121222112122222212111111111111111111111111111", "positions_angstrom": [[7.958, 3.794, 7.66], [6.087, 8.607, 10.11], [5.118, 6.359, 5.36], [9.864, 5.05, 6.109], [2.9, 9.672, 9.58], [0.826, 2.799, 9.803], [3.246, 4.513, 10.98], [5.502, 0.888, 17.157], [9.252, 0.925, 7.811], [0.346, 1.408, 5.678], [4.804, 4.53, 11.493], [6.62, 9.999, 7.674], [1.799, 3.466, 8.622], [5.679, 4.941, 7.449], [5.818, 0.955, 5.501], [10.298, 7.891, 13.268], [1.825, 1.175, 6.356], [6.086, 8.774, 11.733], [1.164, 7.209, 6.567], [4.845, 2.131, 6.052], [5.746, 4.946, 5.816], [6.466, 3.768, 9.695], [6.513, 2.386, 11.785], [1.703, 10.051, 6.361], [0.966, 1.312, 10.464], [4.712, 8.67, 12.616], [8.007, 6.441, 11.824], [7.382, 4.94, 11.916], [5.318, 7.782, 7.69], [0.31, 5.913, 7.141], [3.46, 8.271, 6.015], [2.425, 3.547, 11.98], [8.858, 8.914, 8.84], [5.643, 9.071, 8.623], [2.782, 8.643, 10.824], [2.117, 8.838, 8.44], [7.311, 4.863, 5.351], [4.976, 3.59, 5.3], [1.847, 2.175, 7.644], [2.095, 8.552, 6.842], [9.516, 7.514, 9.423], [9.946, 9.406, 12.715], [7.776, 0.705, 10.006], [9.296, 1.217, 6.182], [9.31, 6.685, 12.741], [3.136, 3.913, 9.441], [4.357, 10.012, 8.941], [9.771, 6.56, 8.166], [8.395, 6.756, 10.292], [6.4, 3.652, 8.133], [5.002, 7.804, 6.09], [8.697, 2.614, 5.606], [0.406, 7.592, 10.263], [8.28, 0.032, 5.632], [10.333, 0.249, 9.992], [8.77, 1.268, 12.411], [2.58, 6.014, 10.926], [8.989, 0.042, 9.131], [7.417, 1.052, 11.571], [1.283, 7.509, 12.697], [6.719, 10.214, 6.037], [3.318, 1.574, 5.778], [5.481, 2.404, 7.562], [0.84, 1.217, 12.084], [10.115, 0.519, 12.924], [8.514, 4.124, 6.163], [2.364, 0.629, 10.003], [6.064, 8.851, 5.412], [6.29, 3.914, 11.272], [6.931, 7.538, 12.31], [1.253, 4.799, 7.873], [1.771, 7.406, 11.155], [6.256, 2.399, 22.939], [8.583, 9.385, 20.701], [7.72, 2.397, 24.331], [6.046, 3.541, 17.102], [9.654, 9.937, 18.998], [1.002, 5.899, 22.942], [1.003, 9.404, 22.938], [1.005, 2.402, 22.948], [8.978, 9.412, 22.741], [3.767, 7.653, 24.698], [5.651, 9.169, 15.49], [10.395, 0.479, 21.198], [7.436, 4.135, 20.9], [6.573, 4.145, 24.761], [3.73, 9.414, 22.742], [3.628, 5.698, 20.715], [4.618, 8.692, 18.27], [3.765, 4.151, 24.708], [5.143, 7.648, 23.232], [7.725, 5.896, 24.33], [7.724, 7.599, 20.837], [1.328, 7.652, 24.751], [8.981, 2.4, 22.749], [5.137, 0.65, 23.231], [5.775, 4.061, 19.121], [6.312, 6.084, 16.16], [4.526, 5.678, 18.945], [10.387, 0.652, 23.233], [7.258, 5.537, 18.676], [8.556, 5.858, 20.576], [0.975, 9.643, 20.121], [6.578, 7.647, 24.757], [3.445, 2.214, 20.666], [2.92, 7.545, 18.286], [7.725, 9.401, 24.328], [6.34, 9.543, 17.45], [9.792, 2.463, 19.384], [7.241, 2.459, 19.19], [2.475, 5.899, 24.328], [6.252, 9.399, 22.942], [2.474, 2.401, 24.336], [9.013, 4.151, 24.705], [4.115, 2.773, 18.836], [1.321, 0.649, 24.76], [8.948, 5.32, 16.125], [4.907, 7.427, 21.137], [1.524, 8.981, 18.086], [6.707, 9.593, 19.479], [9.012, 0.649, 24.706], [2.005, 6.251, 19.613], [4.736, 0.666, 21.062], [0.776, 4.557, 19.596], [6.57, 0.65, 24.757], [6.656, 10.236, 12.128], [3.763, 0.652, 24.704], [1.324, 4.153, 24.762], [10.39, 7.652, 23.229], [4.808, 9.233, 20.345], [2.509, 2.084, 17.633], [10.389, 4.149, 23.237], [2.881, 8.965, 14.927], [8.98, 5.902, 22.745], [9.017, 7.653, 24.698], [3.732, 5.897, 22.745], [2.474, 9.404, 24.326], [3.73, 2.404, 22.75], [5.137, 4.146, 23.236], [9.962, 4.182, 21.137], [6.254, 5.895, 22.946], [9.539, 1.091, 17.881], [1.406, 3.683, 17.924], [2.196, 1.08, 19.588], [7.903, 0.313, 16.98], [4.364, 9.52, 14.264], [8.692, 2.629, 16.672], [2.779, 3.005, 13.844], [9.823, 5.814, 19.061], [10.193, 7.79, 14.861], [4.863, 4.039, 21.026], [0.804, 1.076, 17.094], [0.56, 5.547, 16.375], [4.135, 0.671, 13.894], [0.066, 2.787, 15.381], [8.425, 2.516, 20.629], [0.579, 8.861, 16.292], [6.828, 2.048, 16.486], [2.312, 3.993, 20.812], [10.352, 8.152, 20.933], [10.405, 0.827, 14.494], [7.703, 6.224, 17.02], [7.831, 7.983, 17.246], [6.604, 2.029, 14.828], [7.822, 0.92, 21.07], [2.891, 2.545, 15.768], [2.836, 8.746, 20.114], [2.266, 6.543, 16.714]]}, "run_times": ["melt and quench of 2 cells with the learned potential PET-MAD, 64 runs (168 atoms): 3,523 to 6,731 s each on 4 vCPUs (AMD EPYC, Intel Xeon).", "r²SCAN relaxation, 121 runs (168 atoms): 166 to 1,417 s each on 16 vCPUs (AMD EPYC, Intel Xeon).", "HSE06 single point, 3 runs (168 atoms): 482 to 1,076 s each on 16 vCPUs (AMD EPYC, Intel Xeon)."]}